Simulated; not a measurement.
{"formula": "Sc2CF2", "space_group": "P-3m1", "property": "point defect", "of": {"defect": "B on C's site"}, "method": {"name": "r²SCAN+rVV10 supercell at one k-point, searched from several starting structures in PBEsol, relaxed in VASP, given its energies by single points in our DFT code, corrected for its size, and set against HSE06's band edges", "program": "VASP 6.6.1 for the supercells' structures, with our DFT code for their energies, our DFT code for the band edges and the permittivity, and pydefect 0.10.1 for the correction", "known_error": "Twenty-four acceptors' levels were 0.26 eV from measured ones on average, and mostly too deep; formation energies were 0.5 eV off for Schottky and Frenkel pairs, nearly all in halides, and a like calculation of neutral oxygen vacancies was 0.8 eV off. All those tests but the oxygen vacancies' had VASP's energies for the supercells, and not our DFT code's. The cells weren't relaxed again in our DFT code, which would usually change the energies only slightly. A capture's relaxation and emission peak are more sensitive to that."}, "notes": ["Charges from +1 to −1 were calculated, in a supercell of 90 atoms whose images lie 9.9 Å apart. There, at one mean-value k-point, away from Γ, VASP relaxed nine defect structures with PBEsol, and then, with r²SCAN+rVV10, the best at each charge that the defect held. A relaxation stops, often at its first step in the second functional, once it is predicted to gain under 4 meV more in the first or 8 meV in the second, and that gain is counted. One that runs out of steps may have up to 50 meV left. The size correction (after Kumagai and Oba) uses a static permittivity of 10 to 31 by axis.", "F₂ is taken as no richer than at 1000 K and 1 bar, and all else is at 0 K.", "Each charge's spin was chosen at a k-point that splits degenerate levels, and in PBEsol unless another came close there, so a higher one may be the true one. Only the nearest neighbours are listed, so longer bonds may be left out.", "The remaining notes are on the crystal's structure and ground state.", "The gap in r²SCAN+rVV10 is typically 20 to 30% too narrow, by our tests."], "caution": "Some of these results are doubtful; see the notes after them.", "structure": {"cell": {"a": 3.302, "c": 6.435}, "sites": [["Sc", "2d", "1/3", "2/3", 0.1954], ["C", "1a", 0, 0, 0], ["F", "2d", "1/3", "2/3", 0.6367]], "relaxed_in": "r²SCAN+rVV10", "starting_structure": "a calculated one from the Open Quantum Materials Database"}, "values": {"host_band_gap_eV": 1.85, "stable_charges": [1, 0, -1], "transition_levels": [{"charges": "+1/0", "above_valence_band_eV": 0.53, "below_conduction_band_eV": 1.32}, {"charges": "0/-1", "above_valence_band_eV": 1.07, "below_conduction_band_eV": 0.78}], "formation_energy_with_fermi_level_at_valence_band_top_eV": {"+1": 0.89, "0": 1.41, "-1": 2.48}, "formation_energy_with_fermi_level_in_mid_gap_eV": 1.41, "growth_for_these_energies": {"favours_the_defect": "most", "chemical_potentials_from_elements_at_0_K_eV": {"B": -1.38, "C": -2.25}, "in_equilibrium_with": ["elemental Sc", "solid ScF₃ from the Materials Project", "solid ScB₂ from the Materials Project"]}, "unpaired_electrons": {"+1": 2, "0": 1, "-1": 0}, "capture_of_a_carrier": {"charge_before": -1, "captures": "hole", "zero_phonon_line_eV": 1.07, "relaxation_energy_eV": 0.58, "mean_phonon_energy_meV": 58, "huang_rhys_factor": 10.0, "classical_barrier_to_nonradiative_capture_eV": 0.1, "emission_peak_if_radiative_eV": 0.49, "emission_width_at_300_K_eV": 0.48}}, "ground_state": {"method": "r²SCAN+rVV10", "program": "our DFT code", "energy_above_hull_meV_per_atom": 0, "magnetic_order": "none"}, "notes_on_the_results": {"notes": ["Aligned by the mean electrostatic potential, HSE06's valence-band top lies 0.21 eV below r²SCAN+rVV10's, and its conduction-band bottom 0.39 eV above r²SCAN+rVV10's, whose gap is 1.25 eV with the supercell's settings. Unless it is said below, a deep level stays put while those edges move, so its depth changes by that edge's shift.", "The formation energies and levels are from single points in our DFT code with r²SCAN+rVV10, at the same k-point, on the structures that VASP relaxed: the perfect cell's and the defect's at charges of +1, 0 and −1. The elements' energies are our DFT code's too, as the chemical potentials are. The structures, the spins, the orbitals that decide which states count and the relaxation that follows a capture are VASP's. So are r²SCAN's own gap and band edges above.", "At a charge of −1, it has 6 Sc at 2.30 Å, where C had 6 Sc at 2.28 Å. At a charge of 0, with one unpaired electron and 61% of the atoms' spin on one B and two Sc, it has 6 Sc at 2.35 Å, where C had 6 Sc at 2.28 Å. At a charge of +1, with two unpaired electrons and 35% of the atoms' spin on one B, it has 6 Sc at 2.40 Å, where C had 6 Sc at 2.28 Å.", "At a charge of −1 the defect can capture a hole from the valence-band top, which frees 1.07 eV. The atoms then move, by 1.1 amu^½ Å in mass-weighted distance, and give 0.58 eV to phonons, so the emission peaks at 0.49 eV. Of that relaxation, 0.21 eV is the correction for the cell's size, mostly for the ions' polarisation beyond it. The motion and its forces are only those within the cell. By the forces that set off that motion, the phonons' mean energy is 58 meV, and so the Huang–Rhys factor is 10. That makes the band 0.43 eV wide at half its height in the cold, and 0.48 eV at 300 K. The two states' parabolas cross 0.10 eV up, which is the classical barrier to capture without light. Any error in HSE06's gap passes into these energies. Stiff modes rule the phonons' mean energy, so the Huang–Rhys factor is a lower bound. In our tests in GaN, this method's emission peaks were 0.15 to 0.9 eV too low.", "Not every starting structure settled in the search for a distortion that traps a hole at a charge of −1, so a lower state at a charge of 0 may have been missed.", "These further numbers aren't settled. At a charge of 0 the search for a trapped hole found one that is bound by 1.23 eV, but its level reached the gap's other edge, where this method can't follow it. The distortion that traps the hole costs 0.28 eV, so that its light would peak at 0.35 eV."]}, "run_times": {"this_property": ["Our DFT code, r²SCAN single point, 2 runs (5 atoms): 3 s (726 k-points) and 4 s (196 k-points) on 4 vCPUs (AMD EPYC).", "Our DFT code, r²SCAN single point with band energies, 2 runs (5 atoms, 196 k-points): 3 s (bands at 132 k-points) and 4 s (bands at 22 k-points) on 4 vCPUs (AMD EPYC).", "Our DFT code, HSE06 single point with band energies (5 atoms, 288 k-points, bands at 1 k-point): 20 s on 16 vCPUs (Intel Xeon).", "Our DFT code, r²SCAN single point with band energies (5 atoms, 375 k-points, bands at 4 k-points): 6 s on 4 vCPUs (Intel Xeon).", "Our DFT code, r²SCAN DFPT Γ-point phonons, permittivity and Born charges with their ground state (5 atoms, 288 k-points, further k-points of its own for the field's response): 47 s on 4 vCPUs (Intel Xeon).", "pydefect, finite-size charge corrections, 16 runs: 2 to 5 s each on 4 vCPUs, summing to 43 s.", "Our DFT code, r²SCAN+rVV10 single point, 4 runs (90 atoms, 1 k-point): from 40 s (charged cell) to 95 s (spin-polarised, charged cell) on 4 vCPUs (Intel Xeon), summing to 4.9 min.", "Our DFT code, r²SCAN+rVV10 single point with band energies (5 atoms, 375 k-points, bands at 4 k-points): 8 s on 4 vCPUs (Intel Xeon).", "Its runs, timed or not, include those on the perfect crystal, and any on an element, but not those behind its hull of competing phases."]}}